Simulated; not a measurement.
{"formula": "LaPtGe2", "space_group": "Cmcm", "property": "electric field gradients and quadrupole couplings", "method": {"name": "r²SCAN", "program": "dft", "known_error": "In our tests on 74 crystals, 83 quadrupole couplings of various elements lay typically 10% from the measured ones, and within 25% four times in five, though small ones can be far off."}, "notes": ["The gradients are for atoms at rest. Vzz is the tensor's principal value of largest size. A coupling is the size of eQVzz/h, for the isotope's tabulated quadrupole moment Q (Stone, IAEA, INDC(NDS)-0833, 2021). A site's number counts its element's sites in the structure's order.", "Spin–orbit coupling is left out, which can move the gradients at and beside Pt. In our tests it moved some heavy elements' by next to nothing, and Bi's in Bi₂Se₃ by over half."], "caution": "Some of these results are doubtful; see the notes after them.", "values": {"sites": {"La": {"Vzz_1e21_V_per_m2": 3.33, "asymmetry": 0.04, "Vzz_axis": "along b (towards a neighbouring Pt)", "isotope": "139La", "quadrupole_coupling_size_MHz": 16.6, "highest_NQR_line_MHz": 3.55}, "Pt": {"Vzz_1e21_V_per_m2": null}, "Ge1": {"Vzz_1e21_V_per_m2": 10.3, "asymmetry": 0.19, "isotope": "73Ge", "quadrupole_coupling_size_MHz": 48.6, "highest_NQR_line_MHz": 8.08}, "Ge2": {"Vzz_1e21_V_per_m2": -8.02, "asymmetry": 0.09, "isotope": "73Ge", "quadrupole_coupling_size_MHz": 38.0, "highest_NQR_line_MHz": 6.33}}}, "structure": {"cell": {"a": 4.43, "b": 17.27, "c": 4.432}, "sites": [["La", "4c", 0, 0.1086, 0.25], ["Pt", "4c", 0, 0.3203, 0.25], ["Ge", "4c", 0, 0.4635, 0.25], ["Ge", "4c", 0, 0.7499, 0.25]], "relaxed_in": "r²SCAN", "starting_structure": "a calculated one from the Open Quantum Materials Database"}, "ground_state": {"method": "r²SCAN", "program": "dft", "energy_above_hull_meV_per_atom": 0, "magnetic_order": "none"}, "notes_on_the_results": {"notes": ["In 10²¹ V/m², Vzz comes out as −6.59 (asymmetry 0.23) at Pt. That isn't given as a value, since it's what is left of large parts that cancel, on which our codes have disagreed.", "At Ge1 and Ge2, a coarser mesh of k-points may change the gradient by up to a quarter, or by 0.04 × 10²¹ V/m² where it is small.", "The remaining notes are on the crystal's structure and ground state.", "Learned potentials relaxed some other structures of this formula and put them higher, and DFT didn't calculate them, so one may still be lower."]}, "run_times": {"this_property": ["r²SCAN single point with electric field gradients, 2 runs (8 atoms): 6 s (1,050 k-points) and 11 s (2,520 k-points) on 16 vCPUs (AMD EPYC)."]}}